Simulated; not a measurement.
{"formula": "Ba3CoSn2O9", "space_group": "P-3m1", "property": "phonon spectrum", "method": {"name": "harmonic phonons by finite displacements in r²SCAN+U", "program": "The DFT code for the forces and phonopy 4.13 for the interpolation, with our own scripts for the force constants and sums", "known_error": "In our tests of r²SCAN on magnetic insulators, mostly with a U, the highest optical frequency at Γ, without any longitudinal shift, was typically 1% from the measured one and at worst 35% (17 crystals), and the entropy, which lacks the spins' part, up to 22% too low (4)."}, "notes": ["The force constants are from frozen waves at 6 distinct wavevectors, on a superlattice that is at least 11 Å across.", "Its magnetic state has less symmetry than its space group, as has any distortion that comes with it, which can split modes, and where it makes two kinds of one named point, the softer is listed.", "The LO–TO splitting is from Born charges and ε∞ found by perturbation theory with PBEsol+U, on the crystal as relaxed in PBEsol+U, with a U of 3.32 eV on Co, so the longitudinal modes and the highest frequency are less sure than the rest.", "The optical frequencies at Γ are without the shift of the longitudinal modes.", "The sums over the modes are given whether or not the crystal survives to each temperature, and leave out anharmonicity, thermal expansion and the spins' part.", "An instability between the calculated wavevectors could be missed, as could a weak one to a uniform strain.", "The Debye temperature is that of a Debye spectrum with the same mean frequency, and can lie far from the usual one, which rests on the sound waves.", "The dispersion's lines are in the reciprocal axes of the conventional cell, and run from Γ up to the wave that doubles the primitive cell. A point with * is interpolated, which is least sure for the lowest branches, and can make a real mode imaginary. At ζ = 0 the longitudinal modes have their shift for that direction. The moments make some equivalent directions unlike. Each line is only one of those, and its indices don't say which.", "The values leave out spin–orbit coupling.", "The remaining notes are on the crystal's structure and ground state.", "In our tests on oxides, the gap in r²SCAN with a U missed measured ones by 0.5 eV on average, and was about as often too wide as too narrow.", "r²SCAN+U can choose the wrong magnetic order, or give one to a crystal that really has none."], "caution": "The crystal's structure or ground state is in some doubt; see the notes after the results.", "values": {"has_imaginary_modes": false, "highest_frequency_cm-1": 754, "optical_frequencies_at_gamma_cm-1": [89, 97, 101, 107, 108, 115, 140, 141, 142, 154, 157, 162, 162, 162, 169, 182, 189, 235, 245, 246, 247, 247, 248, 248, 252, 262, 263, 335, 336, 351, 353, 381, 386, 387, 392, 437, 440, 534, 594, 596, 669, 742], "highest_longitudinal_frequency_at_gamma_cm-1": 752, "frequencies_at_zone_boundary_cm-1": {"A": [60, 60, 75, 76, 108, 110, 120, 121, 121, 123, 123, 126, 155, 155, 157, 168, 169, 172, 189, 201, 216, 230, 231, 232, 273, 273, 275, 285, 288, 290, 292, 343, 349, 361, 362, 364, 401, 410, 468, 471, 592, 593, 631, 660, 754], "M": [66, 84, 88, 90, 92, 101, 103, 110, 112, 139, 147, 153, 167, 178, 189, 194, 196, 198, 209, 223, 224, 235, 242, 258, 259, 286, 289, 292, 305, 310, 327, 327, 329, 362, 407, 410, 412, 443, 463, 485, 552, 592, 640, 692, 719], "L": [74, 90, 92, 93, 102, 104, 108, 110, 123, 129, 140, 166, 171, 171, 171, 195, 197, 200, 208, 215, 221, 253, 255, 257, 262, 272, 272, 274, 282, 316, 323, 324, 342, 395, 405, 406, 422, 435, 448, 514, 541, 595, 618, 688, 722]}, "dispersion_cm-1": {"(ζ, 0, 0)": {"ζ = 0": [0, 0, 0, 89, 100, 107, 108, 112, 115, 140, 141, 142, 156, 162, 162, 162, 168, 169, 187, 235, 244, 246, 247, 247, 248, 248, 252, 259, 263, 335, 336, 351, 353, 375, 381, 386, 387, 392, 439, 458, 534, 595, 638, 669, 742], "ζ = 1/4*": [50, 55, 85, 91, 93, 104, 106, 111, 116, 142, 145, 151, 157, 167, 178, 181, 189, 192, 200, 215, 224, 235, 241, 244, 262, 270, 273, 275, 280, 324, 328, 340, 349, 377, 390, 397, 403, 409, 452, 495, 522, 594, 650, 670, 734], "ζ = 1/2": [66, 84, 88, 90, 92, 101, 103, 110, 112, 139, 147, 153, 167, 178, 189, 194, 196, 198, 209, 223, 224, 235, 242, 258, 259, 286, 289, 292, 305, 310, 327, 327, 329, 362, 407, 410, 412, 443, 463, 485, 552, 592, 640, 692, 719]}, "(ζ, ζ, 0)": {"ζ = 0": [0, 0, 0, 89, 98, 107, 108, 113, 115, 140, 141, 142, 155, 162, 162, 162, 168, 169, 184, 235, 245, 246, 247, 247, 248, 248, 252, 260, 262, 335, 336, 351, 353, 376, 381, 386, 387, 392, 438, 460, 534, 595, 639, 669, 742], "ζ = 1/3*": [59, 88, 91, 93, 99, 100, 108, 108, 116, 129, 145, 146, 175, 178, 178, 207, 208, 208, 213, 221, 221, 249, 265, 265, 280, 281, 287, 289, 293, 304, 312, 319, 319, 406, 407, 410, 418, 418, 431, 536, 537, 594, 632, 706, 706], "ζ = 1/2": [66, 84, 88, 90, 92, 101, 103, 110, 112, 139, 147, 153, 167, 178, 189, 194, 196, 198, 209, 223, 224, 235, 242, 258, 259, 286, 289, 292, 305, 310, 327, 327, 329, 362, 407, 410, 412, 443, 463, 485, 552, 592, 640, 692, 719]}, "(0, 0, ζ)": {"ζ = 0": [0, 0, 0, 97, 99, 101, 107, 108, 115, 140, 141, 146, 154, 157, 162, 162, 162, 169, 182, 189, 245, 246, 247, 247, 248, 248, 252, 262, 263, 335, 336, 351, 353, 371, 381, 386, 392, 392, 437, 440, 594, 596, 601, 669, 752], "ζ = 1/4*": [38, 38, 73, 87, 89, 102, 116, 117, 121, 134, 136, 137, 145, 147, 147, 170, 171, 182, 192, 197, 213, 239, 240, 241, 258, 260, 268, 269, 270, 319, 320, 356, 359, 361, 365, 367, 389, 408, 456, 459, 593, 594, 614, 666, 753], "ζ = 1/2": [60, 60, 75, 76, 108, 110, 120, 121, 121, 123, 123, 126, 155, 155, 157, 168, 169, 172, 189, 201, 216, 230, 231, 232, 273, 273, 275, 285, 288, 290, 292, 343, 349, 361, 362, 364, 401, 410, 468, 471, 592, 593, 631, 660, 754]}}, "density_of_states": {"bin_width_cm-1": 40, "percent_of_modes": [0, 3, 16, 8, 11, 9, 13, 7, 6, 4, 7, 3, 2, 2, 2, 1, 2, 2, 2]}, "mean_frequency_cm-1": 280, "mean_frequency_by_element_cm-1": {"Ba": 111, "Co": 214, "Sn": 211, "O": 359}, "debye_temperature_of_the_mean_frequency_K": 537, "widest_gap_cm-1": 0, "zero_point_energy_meV_per_atom": 52.1, "vibrational_free_energy_meV_per_atom": {"50 K": 52, "100 K": 50, "200 K": 38, "298 K": 17, "600 K": -86, "1000 K": -280}, "vibrational_entropy_J_per_K_mol_atoms": {"50 K": 1.7, "100 K": 6.6, "200 K": 16.5, "298 K": 24.2, "600 K": 40.0, "1000 K": 52.4}, "isochoric_heat_capacity_J_per_K_mol_atoms": {"50 K": 4.0, "100 K": 10.5, "200 K": 17.8, "298 K": 20.9, "600 K": 23.8, "1000 K": 24.5}, "isochoric_specific_heat_at_298_K_J_per_g_K": 0.368, "mean_on_site_force_constant_N_per_m": {"Ba": 114, "Co": 192, "Sn": 377, "O": 146}, "rms_displacement_along_one_axis_at_298_K_Å": {"Ba": 0.076, "Co": 0.076, "Sn": 0.053, "O": 0.087}, "rms_displacement_along_one_axis_at_0_K_Å": {"Ba": 0.035, "Co": 0.041, "Sn": 0.029, "O": 0.06}, "rms_displacement_by_axis_at_298_K_Å": {"Ba": {"c": 0.076, "perpendicular to c": 0.076}, "Co": {"c": 0.08, "perpendicular to c": 0.074}, "Sn": {"c": 0.052, "perpendicular to c": 0.053}, "O": {"c": 0.086, "perpendicular to c": 0.088}}}, "structure": {"cell": {"a": 5.767, "c": 7.069}, "sites": [["Ba", "1a", 0, 0, 0], ["Ba", "2d", "1/3", "2/3", 0.3385], ["Co", "1b", 0, 0, 0.5], ["Sn", "2d", "1/3", "2/3", 0.8301], ["O", "3e", 0.5, 0, 0], ["O", "6i", 0.1628, 0.8372, 0.6615]], "relaxed_in": "r²SCAN+U (U = 2.3 eV on Co)", "starting_structure": "a calculated one from the Alexandria database"}, "ground_state": {"method": "r²SCAN+U", "program": "dft", "energy_above_hull_meV_per_atom": 93, "magnetic_order": "antiferromagnetic", "kind_of_order_is_decided_in_this_method": false}, "notes_on_the_results": {"notes": ["The zone's boundary is listed only where a wave doubles the cell. The softest mode there has 57% of its kinetic energy on Ba, 26% on Sn and 17% on O, and moves the atoms mostly perpendicular to c.", "The spectrum has no gap wider than 6 cm⁻¹.", "The forces are those of its calculated antiferromagnetic order at 0 K.", "The remaining notes are on the crystal's structure and ground state.", "A non-collinear magnetic order, of which none was calculated, is likely to be lower."]}, "run_times": {"this_property": ["r²SCAN+U single point, 131 runs (spin-polarised): from 42 s (30 atoms, 144 k-points) to 4.3 min (60 atoms, 72 k-points) on 16 vCPUs, summing to 3.8 h.", "PBEsol+U single point, 2 runs (30 atoms, 24 k-points, spin-polarised): 19 to 22 s each on 4 vCPUs (AMD EPYC).", "PBEsol+U single point, 2 runs (30 atoms, spin-polarised): 35 s (128 k-points) and 48 s (96 k-points) on 16 vCPUs.", "PBEsol+U search for the lowest filling of the orbitals (30 atoms, 8 k-points, spin-polarised, light settings): 12 s on 4 vCPUs (AMD EPYC).", "PBEsol+U relaxation (30 atoms, 48 k-points, spin-polarised, 5 steps): 21 s on 16 vCPUs (Intel Xeon).", "PBEsol+U single point with band energies, 3 runs (30 atoms, 96 k-points, spin-polarised): from 26 s (bands at 10 k-points) to 61 s (bands at 118 k-points) on 16 vCPUs, summing to 2.0 min.", "PBEsol+U DFPT permittivity and Born charges with their ground state (30 atoms, 96 k-points, further k-points of its own for the field's response, spin-polarised): 12 min on 16 vCPUs (AMD EPYC).", "phonopy, phonon spectrum and thermal properties from given force constants (15 atoms): 4 s on 4 vCPUs (AMD EPYC).", "phonopy, phonon density of states from given force constants (15 atoms): 3 s on 4 vCPUs (AMD EPYC).", "phonopy, phonon dispersion from given force constants (15 atoms): 2 s on 4 vCPUs (AMD EPYC).", "Together these used 66 vCPU-hours."]}}